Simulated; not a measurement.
{"formula": "Ti3Ta3Pt2", "space_group": "Pmm2", "property": "relaxed structure and formation energy", "method": {"name": "r²SCAN", "program": "our DFT code", "known_error": "On alloys and other crystals with few anions or none in our tests, it missed measured formation enthalpies by 0.05 eV per atom and volumes by 1.5% on average. Its competing phases and elements may have used any of our builds. Put on one zero, their energies agreed within 0.13 meV per atom in nine of ten, but about one magnetic run in fifty ended in another state."}, "notes": ["A learned potential took the relaxation's first steps, and DFT finished it. No distortion of lower symmetry was looked for, except any that an order of spins or orbitals brings, so the crystal may be unstable against one.", "The values with spin–orbit coupling rest on a further run, with no atom moved and the spins started along c. All the others leave it out. In our tests on six compounds, our DFT code and VASP differed by 0.01 eV per atom on average in the coupling's effect on the formation energy.", "The hull is built from a list of measured and predicted phases of these elements, in the same method. Most of those were relaxed by a learned potential and then loosely by DFT, which in a few left the potential's cell as it was.", "In our tests the cohesive energies of 22 transition metals missed by 0.4 eV per atom on average, and a compound carries its elements' errors in proportion.", "The states at the Fermi level are averaged over about 0.1 eV.", "A label such as Ti1 counts that element's sites, in the structure's order.", "The formation energy is relative to ω-Ti (lower in r²SCAN than its usual form), bcc Ta and fcc Pt."], "caution": "Some of these results are doubtful; see the notes after them.", "values": {"formation_energy_eV_per_atom": -0.618, "energy_above_hull_meV_per_atom": 0, "cohesive_energy_eV_per_atom": 6.78, "band_gap_eV": 0.0, "states_at_fermi_level_per_eV_per_atom": 0.45, "unenhanced_sommerfeld_coefficient_mJ_per_K2_per_mol_of_atoms": 1.06, "density_g_per_cm3": 13.53, "volume_Å3_per_atom": 16.51, "magnetic_order": "antiferromagnetic", "kind_of_order_is_decided_in_this_method": false, "net_moment_μB_per_formula_unit": 0.0, "formation_energy_with_spin_orbit_eV_per_atom": -0.631, "band_gap_with_spin_orbit_eV": 0.0, "states_at_fermi_level_with_spin_orbit_per_eV_per_atom": 0.45, "dimensions_of_bonding": 3, "is_polar": true, "nearest_neighbours_Å": {"Ti–Ta": 2.53, "Ti–Ti": 2.53, "Ta–Ta": 2.56, "Ti–Pt": 2.83}, "neighbours": {"Ti1": "6 Ta (1 at 2.53, 1 at 2.55 and 4 at 3.11 Å), 4 Pt (2 at 2.83 and 2 at 2.87 Å) and 4 Ti at 3.13 Å", "Ti2": "4 Ti (1 at 2.53, 1 at 2.54 and 2 at 3.13 Å), 4 Pt (1 at 2.83, 1 at 2.84 and 2 at 2.86 Å) and 6 Ta (2 at 3.10 and 4 at 3.14 Å)", "Ta1": "6 Ti (1 at 2.53, 1 at 2.55 and 4 at 3.14 Å), 4 Pt (2 at 2.84 and 2 at 2.86 Å) and 4 Ta at 3.11 Å", "Ta2": "4 Ta (1 at 2.56, 1 at 2.57 and 2 at 3.11 Å), 4 Pt (1 at 2.83, 2 at 2.84 and 1 at 2.86 Å) and 6 Ti (2 at 3.10, 2 at 3.11 and 2 at 3.14 Å)", "Pt1": "6 Ti (2 at 2.83, 2 at 2.84 and 2 at 2.87 Å) and 6 Ta (4 at 2.84 and 2 at 2.86 Å) [icosahedron]", "Pt2": "6 Ti (2 at 2.83 and 4 at 2.86 Å) and 6 Ta (2 at 2.83, 2 at 2.84 and 2 at 2.86 Å) [icosahedron]"}, "lowest_mixture_of_other_formulas": [{"formula": "TiTa2Pt", "space_group": "Ama2", "share_of_atoms": 0.5, "formation_energy_eV_per_atom": -0.583, "structure_is_from": "OQMD"}, {"formula": "Ti2TaPt", "space_group": "Ama2", "share_of_atoms": 0.5, "formation_energy_eV_per_atom": -0.645, "structure_is_from": "OQMD"}], "energy_above_that_mixture_meV_per_atom": -4}, "structure": {"cell": {"a": 5.064, "b": 5.136, "c": 5.079}, "sites": [["Ti", "1a", 0, 0, 0], ["Ti", "2f", 0.2497, 0.5, 0.247], ["Ta", "1a", 0, 0, 0.5021], ["Ta", "2h", 0.5, 0.2495, 0.7519], ["Pt", "1b", 0, 0.5, 0.7485], ["Pt", "1c", 0.5, 0, 0.2485]], "relaxed_in": "r²SCAN", "before_relaxation": {"source": "a calculated one from the Open Quantum Materials Database", "space_group": "Pmm2", "cell": {"a": 5.056, "b": 5.158, "c": 5.093}, "sites": [["Ti", "1a", 0, 0, 0], ["Ti", "2f", 0.2499, 0.5, 0.2488], ["Ta", "1a", 0, 0, 0.501], ["Ta", "2h", 0.5, 0.2497, 0.7524], ["Pt", "1b", 0, 0.5, 0.7513], ["Pt", "1c", 0.5, 0, 0.2482]]}}, "notes_on_the_results": {"notes": ["Another structure of this formula, one from OQMD in space group R32, lies 4 meV per atom below the crystal, which counts as a tie, and has nearly the same volume.", "The magnetic order is undecided, since the lowest states are too close to rank with confidence. Only some starts reach its moments, and DFT often gives such a metal moments that the real one lacks, so this one's may not be real."]}, "run_times": {"relaxation_and_ground_state": ["The learned potential PET-MAD, first guess at the structure, which DFT may not use (8 atoms): 18 s on 4 vCPUs (AMD EPYC).", "Our DFT code, r²SCAN single point, 10 runs (8 atoms): from 9 s (256 k-points, light settings) to 33 s (700 k-points) on 4 vCPUs (AMD EPYC), summing to 3.2 min.", "Our DFT code, r²SCAN single point, 16 runs (spin-polarised): from 15 s (16 atoms, 5×5×5 k-mesh, light settings) to 35 s (16 atoms, 350 k-points) on 16 vCPUs, summing to 5.6 min.", "Our DFT code, r²SCAN relaxation, 2 runs: 12 s (8 atoms, 300 k-points, 7 steps) and 63 s (16 atoms, 350 k-points, spin-polarised, 4 steps) on 16 vCPUs (AMD EPYC).", "Our DFT code, r²SCAN single point with band energies (16 atoms, 350 k-points, bands at 154 k-points, spin-polarised): 71 s on 16 vCPUs (AMD EPYC).", "Our DFT code, r²SCAN single point with density of states (16 atoms, 64 k-points, 512-point k-mesh for the density of states, spin-polarised): 25 s on 16 vCPUs (AMD EPYC).", "Our DFT code, r²SCAN+SOC single point with density of states (16 atoms, 64 k-points, 512-point k-mesh for the density of states): 95 s on 16 vCPUs (Intel Xeon).", "Together these used 2.9 vCPU-hours."]}}